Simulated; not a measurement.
{"formula": "Th2Co2Au", "space_group": "Cmmm", "property": "relaxed structure and formation energy", "method": {"name": "r²SCAN", "program": "our DFT code", "known_error": "On alloys and other crystals with few anions or none in our tests, it missed measured formation enthalpies by 0.05 eV per atom and volumes by 1.5% on average. Its competing phases and elements may have used any of our builds. Put on one zero, their energies agreed within 0.13 meV per atom in nine of ten, but about one magnetic run in fifty ended in another state."}, "notes": ["A learned potential took the relaxation's first steps, and DFT finished it. No distortion of lower symmetry was looked for, except any that an order of spins or orbitals brings, so the crystal may be unstable against one.", "The values with spin–orbit coupling rest on a further run, with no atom moved. All the others leave it out. In our tests on ThN and ThTe, the coupling raised the formation energy by 0.01 eV per atom in our DFT code, but by 0.06 and 0.03 in VASP.", "The hull is built from a list of measured and predicted phases of these elements, in the same method. Most of those were relaxed by a learned potential and then loosely by DFT, which in a few left the potential's cell as it was.", "In our tests the cohesive energies of 22 transition metals missed by 0.4 eV per atom on average, and a compound carries its elements' errors in proportion.", "In our tests the cohesive energies of Th to Cm missed by up to 1 eV per atom.", "The states at the Fermi level are averaged over about 0.1 eV.", "r²SCAN puts the magnetic metals Cr, Fe and Co too low in energy beside many of their compounds, so one that has been made can seem unstable, most of all where that element is among its competing phases. In our tests, the formation energies of CoSb, Co₂P, Zr₂Co, HfCo₂, FeGe, FeSi and Cr₃Si lay about 0.1 to 0.2 eV per atom above measured ones, but those of Pt's alloys with Cr or Fe (CrPt₃, FePt, FePt₃ and Fe₃Pt) lay about as far below.", "Thorium has no stable isotope, so this crystal is radioactive."], "caution": "Some of these results are doubtful; see the notes after them.", "values": {"formation_energy_eV_per_atom": -0.336, "energy_above_hull_meV_per_atom": 16, "cohesive_energy_eV_per_atom": 5.29, "band_gap_eV": 0.0, "states_at_fermi_level_per_eV_per_atom": 0.88, "unenhanced_sommerfeld_coefficient_mJ_per_K2_per_mol_of_atoms": 2.08, "density_g_per_cm3": 12.85, "volume_Å3_per_atom": 20.13, "magnetic_order": "none", "list_of_orders": [{"order": "spins opposed in all of the Co–Co pairs at 5.28 Å (0.2 μB on Co)", "energy_meV_per_magnetic_atom": -1.6}, {"order": "parallel spins (0.2 μB on Co)", "energy_meV_per_magnetic_atom": -1.1}, {"order": "no moments", "energy_meV_per_magnetic_atom": 0}], "formation_energy_with_spin_orbit_eV_per_atom": -0.361, "band_gap_with_spin_orbit_eV": 0.0, "states_at_fermi_level_with_spin_orbit_per_eV_per_atom": 0.9, "dimensions_of_bonding": 3, "is_polar": false, "nearest_neighbours_Å": {"Co–Au": 2.64, "Th–Co": 2.73}, "neighbours": {"Th": "6 Co (4 at 2.73 and 2 at 3.10 Å), 4 Au at 3.32 Å and 7 Th (4 at 3.68, 2 at 3.83 and 1 at 3.99 Å)", "Co": "1 Au at 2.64 Å, 2 Co at 2.66 Å and 6 Th (4 at 2.73 and 2 at 3.10 Å)", "Au": "2 Co at 2.64 Å (180° apart) and 8 Th at 3.32 Å"}, "shortest_distances_of_other_pairs_Å": {"Au–Au": 3.68}, "lowest_mixture_of_other_formulas": [{"formula": "Th2CoAu", "space_group": "P2_1/m", "share_of_atoms": 0.72, "formation_energy_eV_per_atom": -0.435, "structure_is_by_analogy": true}, {"formula": "Th2Co17", "space_group": "R-3m", "share_of_atoms": 0.246, "formation_energy_eV_per_atom": -0.056, "structure_is_from": "the Materials Project"}, {"formula": "Th7Au10", "space_group": "Cmce", "share_of_atoms": 0.034, "formation_energy_eV_per_atom": -0.736, "structure_is_by_analogy": true}], "energy_above_that_mixture_meV_per_atom": 16}, "structure": {"cell": {"a": 3.829, "b": 14.278, "c": 3.682}, "sites": [["Th", "4i", 0, 0.1399, 0], ["Co", "4j", 0, 0.3148, 0.5], ["Au", "2c", 0.5, 0, 0.5]], "relaxed_in": "r²SCAN", "before_relaxation": {"source": "a guess, made by putting other elements into another crystal's structure, and relaxing or resizing it with learned potentials", "space_group": "Cmmm", "cell": {"a": 3.869, "b": 14.264, "c": 3.658}, "sites": [["Th", "4i", 0, 0.1406, 0], ["Co", "4j", 0, 0.3145, 0.5], ["Au", "2c", 0.5, 0, 0.5]]}}, "notes_on_the_results": {"notes": ["The formation energy is relative to fcc Th, ferromagnetic fcc Co (lower in r²SCAN than its usual form) and fcc Au.", "Learned potentials relaxed some other structures of this formula and put them higher, and DFT didn't calculate them, so one may still be lower. The nearest is in space group P4/mbm, and is estimated to lie about 25 meV per atom higher.", "The relaxed crystal is itself among the listed phases, one built by analogy with a form of Th₂Co₂Tl.", "This is the lowest state found from 13 collinear starts. The list's distances and energies, per Co, are from rougher runs with fewer k-points, on the structure relaxed from parallel spins. With the two compared states relaxed and with the full k-points, the lowest of them loses its moments."]}, "run_times": {"relaxation_and_ground_state": ["The learned potential PET-OMat, first guess at the structure, which DFT may not use (5 atoms): 11 s on 4 vCPUs (AMD EPYC).", "Our DFT code, r²SCAN single point, 17 runs: from 4 s (5 atoms, 320 k-points, light settings) to 37 s (10 atoms, 160 k-points, spin-polarised, light settings) on 4 vCPUs (AMD EPYC), summing to 4.9 min.", "Our DFT code, r²SCAN single point, 6 runs (10 atoms, spin-polarised): from 7 s (192 k-points, light settings) to 91 s (448 k-points) on 16 vCPUs (AMD EPYC), summing to 3.7 min.", "Our DFT code, r²SCAN relaxation, 7 runs: from 11 s (5 atoms, 384 k-points, spin-polarised, 6 steps) to 58 s (10 atoms, 448 k-points, spin-polarised, 4 steps) on 16 vCPUs, summing to 3.0 min.", "Our DFT code, r²SCAN single point with band energies (5 atoms, 448 k-points, bands at 351 k-points): 10 s on 4 vCPUs (AMD EPYC).", "Our DFT code, r²SCAN single point with density of states (5 atoms, 160 k-points, 1,280-point k-mesh for the density of states): 8 s on 4 vCPUs (AMD EPYC).", "Our DFT code, r²SCAN+SOC single point with density of states (5 atoms, 160 k-points, 1,280-point k-mesh for the density of states): 10 s on 16 vCPUs (AMD EPYC).", "Together these used 2.2 vCPU-hours."]}}